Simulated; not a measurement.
{"formula": "MgCu6Ge2", "space_group": "P4/mmm", "property": "relaxed structure and formation energy", "method": {"name": "r²SCAN", "program": "dft", "known_error": "On alloys and other crystals with few anions or none in our tests, it missed measured formation enthalpies by 0.05 eV per atom and volumes by 1.5% on average. Its competing phases and elements may have used any of our builds. Put on one zero, their energies agreed within 0.13 meV per atom in nine of ten, but about one magnetic run in fifty ended in another state."}, "notes": ["A learned potential took the relaxation's first steps, and DFT finished it. No distortion of lower symmetry was looked for, except any that an order of spins or orbitals brings, so the crystal may be unstable against one.", "The hull is built from a list of measured and predicted phases of these elements, in the same method. Most of those were relaxed by a learned potential and then loosely by DFT, which in a few left the potential's cell as it was.", "In our tests the cohesive energies of 22 transition metals missed by 0.4 eV per atom on average, and a compound carries its elements' errors in proportion.", "The states at the Fermi level are averaged over about 0.1 eV.", "A label such as Cu1 counts that element's sites, in the structure's order.", "The formation energy is relative to hcp Mg, fcc Cu and diamond Ge.", "Our list of phases has no other structure of this formula, so none was compared."], "values": {"formation_energy_eV_per_atom": 0.029, "energy_above_hull_meV_per_atom": 100, "cohesive_energy_eV_per_atom": 3.62, "band_gap_eV": 0.0, "states_at_fermi_level_per_eV_per_atom": 0.28, "unenhanced_sommerfeld_coefficient_mJ_per_K2_per_mol_of_atoms": 0.66, "density_g_per_cm3": 7.2, "volume_Å3_per_atom": 14.12, "magnetic_order": "none", "dimensions_of_bonding": 3, "is_polar": false, "nearest_neighbours_Å": {"Cu–Ge": 2.38, "Cu–Cu": 2.49, "Mg–Ge": 3.06}, "neighbours": {"Mg": "8 Ge at 3.06 Å and 8 Cu at 3.21 Å", "Cu1": "12 Cu (8 at 2.49 and 4 at 2.81 Å) [distorted cuboctahedron]", "Cu2": "12 Cu (8 at 2.49 and 4 at 2.81 Å) and 2 Ge at 2.81 Å", "Cu3": "2 Ge at 2.38 Å, 9 Cu (4 at 2.49, 4 at 2.81 and 1 at 2.99 Å) and 2 Mg at 3.21 Å", "Ge": "5 Cu (4 at 2.38 and 1 at 2.81 Å), 1 Ge at 2.41 Å and 4 Mg at 3.06 Å"}, "shortest_distances_of_other_pairs_Å": {"Mg–Mg": 3.98}, "lowest_mixture_of_other_formulas": [{"formula": "Cu", "share_of_atoms": 0.5}, {"formula": "Mg2Cu3Ge", "space_group": "P6_3/mmc", "share_of_atoms": 0.333, "formation_energy_eV_per_atom": -0.211, "structure_is_from": "the Materials Project"}, {"formula": "Ge", "share_of_atoms": 0.167}], "energy_above_that_mixture_meV_per_atom": 100}, "structure": {"cell": {"a": 3.978, "c": 8.03}, "sites": [["Mg", "1a", 0, 0, 0], ["Cu", "1b", 0, 0, 0.5], ["Cu", "1d", 0.5, 0.5, 0.5], ["Cu", "4i", 0, 0.5, 0.3135], ["Ge", "2h", 0.5, 0.5, 0.1502]], "relaxed_in": "r²SCAN", "before_relaxation": {"source": "a calculated one from the Alexandria database", "space_group": "P4/mmm", "cell": {"a": 4.097, "c": 7.89}, "sites": [["Mg", "1a", 0, 0, 0], ["Cu", "1b", 0, 0, 0.5], ["Cu", "1d", 0.5, 0.5, 0.5], ["Cu", "4i", 0, 0.5, 0.3134], ["Ge", "2h", 0.5, 0.5, 0.1534]]}}, "notes_on_the_results": {"notes": ["No lower state came from starting with parallel spins."]}, "run_times": {"relaxation_and_ground_state": ["The learned potential PET-MAD, first guess at the structure, which DFT may not use (9 atoms): 11 s on 4 vCPUs (Intel Xeon).", "r²SCAN single point, 4 runs (9 atoms): from 9 s (294 k-points, light settings) to 28 s (294 k-points, spin-polarised, light settings) on 4 vCPUs (Intel Xeon), summing to 72 s.", "r²SCAN relaxation, 2 runs (9 atoms, 294 k-points): 17 s (4 steps) and 26 s (6 steps) on 4 vCPUs (Intel Xeon).", "r²SCAN relaxation (9 atoms, 648 k-points, 5 steps): 15 s on 16 vCPUs (Intel Xeon).", "r²SCAN single point with band energies (9 atoms, 384 k-points, bands at 164 k-points): 10 s on 16 vCPUs (Intel Xeon).", "Together these used 15 vCPU-minutes."]}}